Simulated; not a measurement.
{"formula": "Sr2LaSe3", "space_group": "C2/m", "property": "electric field gradients and quadrupole couplings", "method": {"name": "r²SCAN+rVV10", "program": "dft", "known_error": "In our tests on 74 crystals, 83 quadrupole couplings of various elements lay typically 10% from the measured ones, and within 25% four times in five, though small ones can be far off."}, "notes": ["The gradients are for atoms at rest. Vzz is the tensor's principal value of largest size. A coupling is the size of eQVzz/h, for the isotope's tabulated quadrupole moment Q (Stone, IAEA, INDC(NDS)-0833, 2021). A site's number counts its element's sites in the structure's order."], "caution": "Some of these results are doubtful; see the notes after them.", "structure": {"cell": {"a": 7.541, "b": 13.072, "c": 7.572, "beta": 109.4}, "sites": [["Sr", "2a", 0, 0, 0], ["Sr", "2d", 0, 0.5, 0.5], ["Sr", "4g", 0, 0.3342, 0], ["La", "4h", 0, 0.1668, 0.5], ["Se", "4i", 0.2456, 0, 0.7458], ["Se", "8j", 0.2497, 0.168, 0.2532]], "relaxed_in": "r²SCAN+rVV10", "starting_structure": "a calculated one from the Alexandria database"}, "values": {"sites": {"Sr1": {"Vzz_1e21_V_per_m2": -0.93, "asymmetry": 0.07, "isotope": "87Sr", "quadrupole_coupling_size_MHz": 6.83, "highest_NQR_line_MHz": 1.14}, "Sr2": {"Vzz_1e21_V_per_m2": 0.29, "asymmetry": 0.2, "isotope": "87Sr", "quadrupole_coupling_size_MHz": 2.14, "highest_NQR_line_MHz": 0.355}, "Sr3": {"Vzz_1e21_V_per_m2": 0.42, "asymmetry": 0.98, "isotope": "87Sr", "quadrupole_coupling_size_MHz": 3.12, "highest_NQR_line_MHz": 0.477}, "La": {"Vzz_1e21_V_per_m2": -0.11, "asymmetry": 0.96, "Vzz_axis": "along b", "isotope": "139La", "quadrupole_coupling_size_MHz": 0.527, "highest_NQR_line_MHz": 0.102}, "Se1": {"Vzz_1e21_V_per_m2": -0.52, "asymmetry": 0.41}, "Se2": {"Vzz_1e21_V_per_m2": -0.5, "asymmetry": 0.23}}}, "ground_state": {"method": "r²SCAN+rVV10", "program": "dft", "energy_above_hull_meV_per_atom": 46, "magnetic_order": "none"}, "notes_on_the_results": {"notes": ["At La, a coarser mesh of k-points changes the gradient by 9%.", "At Sr1, Sr2, Sr3, Se1 and Se2, a coarser mesh of k-points may change the gradient by up to a quarter, or by 0.04 × 10²¹ V/m² where it is small.", "Where the asymmetry is near 1, Vzz's sign and axis say little."]}, "run_times": {"this_property": ["r²SCAN+rVV10 single point with electric field gradients, 2 runs (12 atoms): 31 s (294 k-points) and 70 s (576 k-points) on 16 vCPUs (Intel Xeon)."]}}